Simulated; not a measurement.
{"property": "hyperfine couplings of a paramagnetic defect, as ESR and ENDOR would see them", "host": "wurtzite ZnO", "formula": "ZnO", "defect": "Ag on a site of Zn next to Si on a site of Zn", "symbol": "Ag_Zn–Si_Zn", "charge": 2, "spin_S": "1/2", "method": "Every coupling is calculated by DFT, and not measured, in the plane-wave PAW program VASP 6.6.1 (a patched build), with the tensors as in Szász, Hornos, Marsman and Gali (Phys. Rev. B 88, 075202). Each is under its method's name: the screened hybrid HSE06; DD-PBE0, an unscreened hybrid with a share of 1/ε∞ = 0.229 of exact exchange (with ε∞ from r²SCAN in our DFT code); the meta-GGA r²SCAN; or the GGA PBEsol. With less exact exchange a trapped carrier tends to spread further. The cell has 140 sites, on r²SCAN's lattice from our DFT code, with the Γ point alone, a cutoff of 400 eV and the PAW files Ag_sv_GW, O, Si_GW and Zn_GW. The starting structure and the spin came from an earlier search over sites, shapes and spins, in r²SCAN and HSE06 in our DFT code. HSE06 relaxed it at that spin, aiming at forces under 0.05 eV/Å. Each method was then made self-consistent at that one structure and spin, from HSE06's orbitals. To show the one k-point's error, which is probably smaller in the hybrids, PBEsol was also run on a 2×2×2 Monkhorst–Pack mesh. The contact term includes VASP's perturbative term for the core's polarisation at Ag and O, which VASP finds with a GGA's potential in every method. It leaves out the frozen core's polarisation at Si and Zn. The calculation is scalar-relativistic, with no spin–orbit coupling, and so has no g shift and no orbital term. It has no vibrations either. Nuclear spins, moments and abundances are from EasySpin's table, after Stone (IAEA INDC(NDS)-0658 and 0650). For Zn the quadrupole moment is from Stone's later table (INDC(NDS)-0833).", "lab_check": "For transition-metal guests' own nuclei, the method missed its check against 28 measured couplings: HSE06's median error in a coupling's size was 39%, with 8 within 30%. DD-PBE0's was 39%, r²SCAN's 51% and PBEsol's 48%. Even the 16 d³ and d⁵ ions of V to Fe, which have little orbital moment, were all too small in size in HSE06, by 30 to 57%. The 5 d⁷ and d⁸ ions of Co, Ni and Cu, whose orbital term is left out, were all too large, by 15 to 216%. For nuclei other than transition-metal guests' own, the method passed its check against 73 measured couplings of 45 centres: HSE06's median error in a coupling's size was 7%, with 65 within 30%. DD-PBE0's was 7%, r²SCAN's 10% and PBEsol's 19%. HSE06's median error in 16 measured quadrupole couplings' sizes was 8%, and 58 of 71 centres had the point group of their source's model. Signs weren't checked, and many of the measured values were read from abstracts or from others' tables. Another 8 measured centres have no finished calculation.", "known_error": "In tests in HSE06 on a few centres, the largest coupling of the atom with the most spin changed by up to 7% in a cell twice as large (5 centres, in SiC, AlN, Si₃N₄ and HfO₂), by up to 3% with a higher cutoff and finer grids (9 centres), and by under 1% when relaxed further (10). In the first two of those tests, weaker couplings changed by up to 11% and 6%. All of those were at the Γ point. For five more centres in smaller cells of InGaZnO₄, In₂O₃ and ZnO, three of them at a mean-value point, the higher cutoff and finer grids changed none by over 4%. In narrower gaps the spin reaches further, and the errors are larger: for Se⁺ in Si, in PBEsol, 512 sites on a mesh changed the nearest Si's coupling by about 20%, and a weaker one by over a factor of two. Each PAW file was tested on a few small radicals or free ions, against all-electron X2C in PySCF in the same functional, with the coupling's operator by our own code. Each isotope below has VASP's error in a for the worst test with s-like spin, and for the worst with pure p or d spin, whose a comes from polarisation alone, where there was such a test. Those errors are percentages of the all-electron HSE06 value, and a positive one lies on the side away from zero. With p or d spin, much of r²SCAN's and PBEsol's difference from HSE06 in a is this error in the core's treatment, so b and the atoms' spins compare the functionals more fairly. The field gradients weren't tested in that way. Quadrupole couplings of B, Zn, Ga, Ge and In may be somewhat off. Searching 61 defects again, with three times the random moves, found a lower state at 7 of their 183 stable charges (4%).", "definitions": "Couplings are for H = S·A·I, with the state's whole spin S, and include the sign of the isotope's magnetic moment. The isotropic part a is the contact term. The axial part b is half of the dipolar principal value of largest size, so an axial tensor has a + 2b along its axis and a − b across it. At g = 2, 28.0 MHz splits a line by 1 mT. Vzz is the electric field gradient's principal value of largest size, and η is |Vxx − Vyy|/|Vzz|. In the methods other than HSE06, b and Vzz are from the principal values whose axes lie nearest to HSE06's. An atom's spin is the net spin, in electrons, of all the space that is nearer to it than to any other atom, so a vacancy's is shared among its neighbours. The parts by angular momentum are those within its PAW sphere, which misses much of a diffuse orbital and can take in some of a neighbour's. Places are in Å from the defect's middle. They and the axes are in the Cartesian frame of the primitive cell below. A small v is a vacancy.", "notes": ["Spin lies in the d shell of Ag. Except in high-spin d⁵ and octahedral d³, the missing orbital term can change its couplings by up to a factor of three, or even their sign."], "structure_in_HSE06": {"in_words": "One Ag lies 0.37 Å from a 4-fold site of Zn, with 4 O at 2.06 to 2.57 Å. One Si lies on a 4-fold site of Zn, with 4 O at 1.63 to 1.67 Å. Those two atoms are 3.59 Å apart.", "atoms_as_element_x_y_z_spin": ["Ag -1.79 -0.01 0.10 0.42", "Si 1.79 0.01 -0.10 0.00", "O 0.52 -0.84 -0.68 0.00", "O 3.18 -0.74 -0.62 0.00", "O 1.75 1.59 -0.63 0.00", "O 1.78 0.03 1.57 0.00", "O -3.30 -0.99 -0.91 0.15", "O -1.40 0.10 2.15 0.12", "O -1.52 1.93 -0.74 0.24"]}, "spin_on_all_atoms_by_element": {"HSE06": {"Ag": 0.42, "O": 0.56, "Si": 0.0, "Zn": 0.02}, "DD-PBE0": {"Ag": 0.41, "O": 0.56, "Si": 0.0, "Zn": 0.03}, "r²SCAN": {"Ag": 0.34, "O": 0.59, "Si": 0.0, "Zn": 0.06}, "PBEsol": {"Ag": 0.31, "O": 0.6, "Si": 0.0, "Zn": 0.09}, "PBEsol on the mesh": {"Ag": 0.32, "O": 0.59, "Si": 0.0, "Zn": 0.09}}, "isotopes": {"¹⁰⁷Ag": {"I": "1/2", "γ/2π_MHz/T": -1.731, "natural_abundance_percent": 51.839, "tests_on_radicals": {"with pure d spin": {"all_electron_a_in_HSE06_MHz": 108, "VASP's_error_percent": {"HSE06": 2}}, "with s-like spin": {"all_electron_a_in_HSE06_MHz": -1759, "VASP's_error_percent": {"HSE06": 1, "r²SCAN": 1, "PBEsol": 0}}, "VASP's_error_in_b_in_HSE06_percent": 1}}, "²⁹Si": {"I": "1/2", "γ/2π_MHz/T": -8.465, "natural_abundance_percent": 4.6832, "tests_on_radicals": {"with s-like spin": {"all_electron_a_in_HSE06_MHz": -416, "VASP's_error_percent": {"HSE06": 1, "r²SCAN": -5, "PBEsol": 2}}, "with pure p spin": {"all_electron_a_in_HSE06_MHz": -145, "VASP's_error_percent": {"HSE06": 3, "r²SCAN": -15, "PBEsol": 8}}, "VASP's_error_in_b_in_HSE06_percent": -1}}, "¹⁷O": {"I": "5/2", "γ/2π_MHz/T": -5.774, "Q_barn": -0.0256, "natural_abundance_percent": 0.038, "tests_on_radicals": {"with s-like spin": {"all_electron_a_in_HSE06_MHz": -275, "VASP's_error_percent": {"HSE06": 3, "r²SCAN": 15, "PBEsol": 6}}, "with pure p spin": {"all_electron_a_in_HSE06_MHz": -58.8, "VASP's_error_percent": {"HSE06": 5, "r²SCAN": 69, "PBEsol": 19}}, "VASP's_error_in_b_in_HSE06_percent": 2}}, "⁶⁷Zn": {"I": "5/2", "γ/2π_MHz/T": 2.669, "Q_barn": 0.122, "natural_abundance_percent": 4.1, "tests_on_radicals": {"with s-like spin": {"all_electron_a_in_HSE06_MHz": 577, "VASP's_error_percent": {"HSE06": -2, "r²SCAN": -1, "PBEsol": 0}}, "VASP's_error_in_b_in_HSE06_percent": 3}}}, "about_the_shells": "No symmetry was imposed on the runs. The approximate point group has those of the crystal's operations that keep the nearby atoms within 0.07 Å (0.2 Å in a flexible network, if its bonds match), and the main spins and their couplings within 15%, in HSE06 or on a mesh if one was run. Spins and tensors are averaged over it, since the supercell and its k-point often have less symmetry than the defect. Where they split like nuclei by more than that, the group found is too low. A shell is the nuclei of one element that lie about as far from the defect's middle and whose principal values match within about 5% of the largest, by symmetry or by chance. Its values are their mean, and its place, neighbours and axis are those of one of them. Only the defect's own atoms, those with the most spin and the most strongly coupled are given, and none that lies nearly as close to the defect's image in the next cell. The values are for one frozen structure, whose spin can be gathered on fewer atoms than ESR finds. A real centre that hops or tunnels between like distortions shows their average, and one on another of the host's sites may differ.", "approximate_point_group": "C1", "shells": [{"nucleus": "¹⁰⁷Ag", "count": 1, "role": "the defect's own and the one with the most spin in HSE06", "place_Å": "-1.79 -0.01 0.10", "neighbours": "3 O at 2.06 to 2.13 Å", "spin_on_each_atom": {"HSE06": 0.417, "DD-PBE0": 0.413, "r²SCAN": 0.345, "PBEsol": 0.309, "PBEsol on the mesh": 0.324}, "spin_in_its_sphere_in_HSE06": {"s": -0.005, "p": 0.005, "d": 0.399}, "isotropic_a_MHz": {"HSE06": 96.9, "DD-PBE0": 92.3, "r²SCAN": 63.7, "PBEsol": 23.1, "PBEsol on the mesh": 25.0}, "core's_part_of_a_in_HSE06_MHz": 15.7, "axial_b_MHz": {"HSE06": 27.5, "DD-PBE0": 27.2, "r²SCAN": 21.9, "PBEsol": 20.1, "PBEsol on the mesh": 21.1}, "principal_values_in_HSE06_MHz": [152, 71.5, 67.2], "axis_of_b_in_HSE06": "0.83 -0.35 -0.44"}, {"nucleus": "²⁹Si", "count": 1, "role": "the defect's own", "place_Å": "1.79 0.01 -0.10", "from_the_nearest_atom_with_the_most_spin_Å": 3.59, "neighbours": "4 O at 1.63 to 1.67 Å", "spin_on_each_atom": {"HSE06": 0.0, "DD-PBE0": 0.0, "r²SCAN": 0.0, "PBEsol": 0.0, "PBEsol on the mesh": 0.0}, "isotropic_a_MHz": {"HSE06": 0.06, "DD-PBE0": 0.06, "r²SCAN": 0.18, "PBEsol": 0.04, "PBEsol on the mesh": 0.06}, "axial_b_MHz": {"HSE06": -0.21, "DD-PBE0": -0.21, "r²SCAN": -0.18, "PBEsol": -0.16, "PBEsol on the mesh": -0.17}, "principal_values_in_HSE06_MHz": [-0.36, 0.29, 0.24], "axis_of_b_in_HSE06": "0.99 -0.11 -0.07"}, {"nucleus": "¹⁷O", "count": 1, "place_Å": "-1.52 1.93 -0.74", "from_the_nearest_atom_with_the_most_spin_Å": 2.13, "neighbours": "3 Zn at 1.95 to 2.00 Å and 1 Ag at 2.13 Å", "spin_on_each_atom": {"HSE06": 0.243, "DD-PBE0": 0.242, "r²SCAN": 0.215, "PBEsol": 0.19, "PBEsol on the mesh": 0.197}, "spin_in_its_sphere_in_HSE06": {"s": 0.008, "p": 0.214}, "isotropic_a_MHz": {"HSE06": -51.1, "DD-PBE0": -49.3, "r²SCAN": -53.0, "PBEsol": -30.5, "PBEsol on the mesh": -30.1}, "core's_part_of_a_in_HSE06_MHz": 35.0, "axial_b_MHz": {"HSE06": -40.6, "DD-PBE0": -40.2, "r²SCAN": -35.5, "PBEsol": -30.2, "PBEsol on the mesh": -31.3}, "principal_values_in_HSE06_MHz": [-132, -10.6, -10.4], "axis_of_b_in_HSE06": "0.14 0.92 -0.37", "quadrupole_coupling_eQVzz/h_MHz": {"HSE06": -4.34, "DD-PBE0": -4.29, "r²SCAN": -3.46, "PBEsol": -2.98, "PBEsol on the mesh": -3.09}, "η_in_HSE06": 0.1}, {"nucleus": "¹⁷O", "count": 1, "place_Å": "-3.30 -0.99 -0.91", "from_the_nearest_atom_with_the_most_spin_Å": 2.06, "neighbours": "3 Zn at 1.95 to 1.98 Å and 1 Ag at 2.06 Å", "spin_on_each_atom": {"HSE06": 0.152, "DD-PBE0": 0.152, "r²SCAN": 0.146, "PBEsol": 0.131, "PBEsol on the mesh": 0.135}, "spin_in_its_sphere_in_HSE06": {"s": 0.004, "p": 0.132}, "isotropic_a_MHz": {"HSE06": -21.1, "DD-PBE0": -20.0, "r²SCAN": -25.5, "PBEsol": -9.89, "PBEsol on the mesh": -10.9}, "core's_part_of_a_in_HSE06_MHz": 22.0, "axial_b_MHz": {"HSE06": -25.7, "DD-PBE0": -25.6, "r²SCAN": -24.2, "PBEsol": -21.0, "PBEsol on the mesh": -21.5}, "principal_values_in_HSE06_MHz": [-72.6, 4.75, 4.53], "axis_of_b_in_HSE06": "0.66 0.75 -0.07", "quadrupole_coupling_eQVzz/h_MHz": {"HSE06": -2.47, "DD-PBE0": -2.46, "r²SCAN": -2.22, "PBEsol": -1.91, "PBEsol on the mesh": -1.95}, "η_in_HSE06": 0.25}, {"nucleus": "¹⁷O", "count": 1, "place_Å": "-1.40 0.10 2.15", "from_the_nearest_atom_with_the_most_spin_Å": 2.09, "neighbours": "3 Zn at 1.93 to 2.02 Å and 1 Ag at 2.09 Å", "spin_on_each_atom": {"HSE06": 0.117, "DD-PBE0": 0.118, "r²SCAN": 0.117, "PBEsol": 0.109, "PBEsol on the mesh": 0.114}, "spin_in_its_sphere_in_HSE06": {"s": 0.003, "p": 0.102}, "isotropic_a_MHz": {"HSE06": -16.5, "DD-PBE0": -15.6, "r²SCAN": -20.4, "PBEsol": -7.95, "PBEsol on the mesh": -8.95}, "core's_part_of_a_in_HSE06_MHz": 17.1, "axial_b_MHz": {"HSE06": -20.2, "DD-PBE0": -20.2, "r²SCAN": -19.6, "PBEsol": -17.5, "PBEsol on the mesh": -18.2}, "principal_values_in_HSE06_MHz": [-56.9, 3.94, 3.52], "axis_of_b_in_HSE06": "-0.26 -0.48 0.84", "quadrupole_coupling_eQVzz/h_MHz": {"HSE06": -1.47, "DD-PBE0": -1.47, "r²SCAN": -1.42, "PBEsol": -1.26, "PBEsol on the mesh": -1.29}, "η_in_HSE06": 0.27}, {"nucleus": "⁶⁷Zn", "count": 1, "place_Å": "0.09 2.80 -0.07", "from_the_nearest_atom_with_the_most_spin_Å": 3.39, "neighbours": "4 O at 1.94 to 2.13 Å", "spin_on_each_atom": {"HSE06": 0.004, "DD-PBE0": 0.004, "r²SCAN": 0.007, "PBEsol": 0.009, "PBEsol on the mesh": 0.009}, "spin_in_its_sphere_in_HSE06": {"s": -0.002, "d": 0.007}, "isotropic_a_MHz": {"HSE06": -7.8, "DD-PBE0": -7.68, "r²SCAN": -9.07, "PBEsol": -6.09, "PBEsol on the mesh": -6.39}, "axial_b_MHz": {"HSE06": -0.9, "DD-PBE0": -0.93, "r²SCAN": -1.29, "PBEsol": -1.37, "PBEsol on the mesh": -1.39}, "principal_values_in_HSE06_MHz": [-9.61, -7.51, -6.29], "axis_of_b_in_HSE06": "-0.54 0.38 0.75", "quadrupole_coupling_eQVzz/h_MHz": {"HSE06": 17.6, "DD-PBE0": 17.6, "r²SCAN": 16.8, "PBEsol": 16.7, "PBEsol on the mesh": 16.5}, "η_in_HSE06": 0.07}, {"nucleus": "⁶⁷Zn", "count": 1, "place_Å": "-3.13 -2.79 -0.11", "from_the_nearest_atom_with_the_most_spin_Å": 3.1, "neighbours": "4 O at 1.96 to 1.98 Å", "spin_on_each_atom": {"HSE06": 0.008, "DD-PBE0": 0.009, "r²SCAN": 0.014, "PBEsol": 0.017, "PBEsol on the mesh": 0.017}, "spin_in_its_sphere_in_HSE06": {"s": -0.002, "d": 0.009}, "isotropic_a_MHz": {"HSE06": -6.93, "DD-PBE0": -6.77, "r²SCAN": -8.2, "PBEsol": -5.18, "PBEsol on the mesh": -4.26}, "axial_b_MHz": {"HSE06": -1.21, "DD-PBE0": -1.26, "r²SCAN": -1.82, "PBEsol": -1.98, "PBEsol on the mesh": -1.97}, "principal_values_in_HSE06_MHz": [-9.36, -6.09, -5.33], "axis_of_b_in_HSE06": "-0.52 0.26 0.81", "quadrupole_coupling_eQVzz/h_MHz": {"HSE06": -4.45, "DD-PBE0": -4.44, "r²SCAN": -3.98, "PBEsol": -3.94, "PBEsol on the mesh": -3.92}, "η_in_HSE06": 0.99}, {"nucleus": "⁶⁷Zn", "count": 1, "place_Å": "-3.11 -0.89 2.59", "from_the_nearest_atom_with_the_most_spin_Å": 2.95, "neighbours": "4 O at 1.96 to 2.02 Å", "spin_on_each_atom": {"HSE06": 0.005, "DD-PBE0": 0.006, "r²SCAN": 0.009, "PBEsol": 0.011, "PBEsol on the mesh": 0.012}, "spin_in_its_sphere_in_HSE06": {"s": -0.001, "p": -0.001, "d": 0.007}, "isotropic_a_MHz": {"HSE06": -6.02, "DD-PBE0": -5.91, "r²SCAN": -6.58, "PBEsol": -4.47, "PBEsol on the mesh": -4.09}, "axial_b_MHz": {"HSE06": -0.82, "DD-PBE0": -0.86, "r²SCAN": -1.22, "PBEsol": -1.36, "PBEsol on the mesh": -1.37}, "principal_values_in_HSE06_MHz": [-7.67, -5.3, -5.09], "axis_of_b_in_HSE06": "-0.40 0.92 -0.01", "quadrupole_coupling_eQVzz/h_MHz": {"HSE06": 7.7, "DD-PBE0": 7.73, "r²SCAN": 7.68, "PBEsol": 7.57, "PBEsol on the mesh": 7.63}, "η_in_HSE06": 0.47}], "agreement_between_methods": {"about": "Each is against HSE06. The overlap is 1 − Σ|s − s′|/Σ(|s| + |s′|) over all atoms, and is 1 where their spins are the same. The counts and the mean are over the shells above that have a principal value of 5 MHz or more in HSE06, and the mean is of the changes' sizes, in the principal value whose axis lies nearest to that of HSE06's largest. DD-PBE0 has nearly HSE06's share of exact exchange in this host, so their agreement is little test.", "DD-PBE0": {"overlap_of_the_atoms'_spins": 0.99, "shells_with_the_same_sign_of_a": "7 of 7", "same_strongest_shell": true, "mean_change_in_the_largest_principal_value_percent": 1}, "r²SCAN": {"overlap_of_the_atoms'_spins": 0.89, "shells_with_the_same_sign_of_a": "7 of 7", "same_strongest_shell": false, "mean_change_in_the_largest_principal_value_percent": 15}, "PBEsol": {"overlap_of_the_atoms'_spins": 0.81, "shells_with_the_same_sign_of_a": "7 of 7", "same_strongest_shell": false, "mean_change_in_the_largest_principal_value_percent": 23}}, "host_crystal": {"space_group": "P6_3mc", "primitive_cell_Å": ["3.2354 0.0000 0.0000", "-1.6177 2.8020 0.0000", "0.0000 0.0000 5.2115"], "supercell_matrix": [[2, 4, -1], [1, -3, -1], [-4, -3, -1]], "nearest_image_Å": 12.4}, "run_times": ["a rough start in PBEsol or PBEsol+U, an HSE06 relaxation, and the couplings in HSE06 and then in the three other methods, and in PBEsol on a mesh, in VASP (140 atoms): 7,712 s on 32 vCPUs (AMD EPYC)."]}